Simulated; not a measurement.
{"material": "amorphous In₅₃Ge₂₂Zn₁₃Al₁₂ oxide", "nominal_atomic_percent": {"Al": 4.72, "Ge": 8.64, "In": 20.83, "O": 60.71, "Zn": 5.11}, "how_its_cells_were_made": "The learned potential PET-MAD-S 1.6 cooled 6 melts of about 99 atoms (starting temperature 3400 to 3900 K) at 76 to 85 K/ps, with its pressure corrected to DFT's, to 45% of their starting temperature, and then to 300 K in a few ps. VASP, in r²SCAN+rVV10 without spin, then relaxed each glass's atoms and volume at 0 K. Springs kept the hot anions from pairing. So fast a quench leaves more disorder than a real glass has, and the composition may really crystallise or unmix.", "cell": "Number 2 of 5. One cell's values scatter about the glass's.", "atoms_in_the_cell": {"Al": 4, "Ge": 9, "In": 20, "O": 59, "Zn": 5}, "structure": {"method": "A learned potential's quench, last relaxed in r²SCAN+rVV10 by our DFT code.", "cubic_cell_side_angstrom": 10.671, "positions_angstrom": {"Al": [[6.13, 2.34, 0.17], [3.13, 9.39, 2.57], [0.4, 4.02, 1.54], [4.38, 6.67, 2.97]], "Ge": [[9.22, 2.34, 0.18], [9.85, 6.96, 1.75], [3.94, 3.62, 1.62], [5.8, 9.13, 1.31], [3.67, 1.3, 9.54], [10.49, 8.23, 6.29], [4.93, 7.0, 6.29], [7.84, 0.23, 2.26], [1.31, 4.83, 6.64]], "In": [[8.46, 3.41, 7.26], [8.64, 8.79, 10.28], [1.78, 1.63, 3.71], [4.2, 7.56, 9.83], [8.77, 5.12, 9.96], [5.82, 9.91, 8.5], [7.73, 7.32, 7.5], [7.05, 4.7, 1.93], [5.28, 1.46, 3.47], [9.52, 0.13, 7.88], [9.39, 2.34, 4.11], [9.71, 5.58, 4.41], [0.64, 7.02, 9.44], [0.65, 0.17, 0.7], [2.32, 4.33, 9.72], [5.67, 4.66, 8.74], [3.85, 10.13, 5.86], [10.3, 9.82, 3.85], [7.42, 7.75, 3.81], [1.63, 2.01, 6.91]], "O": [[7.59, 1.61, 3.42], [1.77, 5.65, 8.12], [5.43, 7.74, 7.98], [2.8, 1.13, 5.48], [0.09, 0.98, 4.82], [0.42, 3.15, 3.15], [2.47, 0.4, 10.42], [7.71, 9.23, 1.39], [2.51, 3.79, 5.92], [5.79, 2.93, 1.92], [8.86, 3.92, 5.28], [8.34, 6.44, 0.97], [0.85, 0.46, 7.91], [2.9, 2.61, 8.58], [9.3, 6.92, 6.09], [5.43, 0.91, 9.83], [0.94, 5.98, 5.37], [6.03, 8.55, 10.3], [7.85, 9.38, 8.35], [6.0, 0.15, 1.94], [4.11, 5.51, 9.84], [7.71, 5.7, 3.58], [1.6, 10.35, 2.55], [0.5, 8.43, 7.85], [9.08, 3.78, 1.3], [7.74, 1.44, 0.57], [3.75, 10.58, 8.15], [6.53, 7.6, 5.72], [8.34, 1.38, 6.67], [4.15, 10.23, 3.77], [6.78, 4.11, 10.54], [0.05, 5.62, 2.47], [2.92, 7.67, 2.99], [5.43, 2.73, 5.07], [4.39, 6.13, 4.64], [5.86, 10.6, 6.42], [4.03, 9.12, 1.08], [0.29, 5.11, 10.45], [9.35, 9.58, 6.07], [4.86, 5.36, 6.95], [6.43, 2.86, 8.12], [0.15, 3.59, 7.13], [0.95, 8.68, 5.03], [9.56, 7.79, 3.31], [3.48, 2.45, 2.87], [2.25, 4.12, 1.15], [3.52, 8.09, 6.13], [7.85, 9.8, 3.85], [10.56, 8.13, 0.64], [7.64, 5.29, 8.08], [9.16, 7.1, 9.14], [5.76, 7.74, 2.53], [4.68, 5.22, 2.03], [2.3, 8.19, 9.74], [9.12, 3.06, 9.27], [4.28, 2.83, 0.01], [0.27, 2.27, 0.54], [9.74, 10.59, 10.01], [9.65, 0.31, 2.2]], "Zn": [[2.29, 7.26, 4.77], [7.63, 10.55, 5.59], [1.96, 9.76, 8.67], [5.96, 1.88, 6.65], [4.34, 4.23, 5.4]]}}, "density": {"method": "The volume that VASP's r²SCAN+rVV10 gave after the learned potential's quench.", "known_error": "It was 4% from the measured density (root mean square) in 45 oxide glasses and dense films.", "g_per_cm3": 5.92}, "thermal_conductivity": {"method": "Calculated by the harmonic theory of Allen and Feldman, in r²SCAN+rVV10 without spin, by our plane-wave PAW DFT code. That relaxed the cell's atoms again at its volume, to 0.003 eV/Å, and found its force constants by perturbation theory, at 500 eV and Γ. They were interpolated to 4×4×4 wavevectors, with the long-ranged forces of the Born charges. A mode's diffusivity sums its couplings to the others by the heat flux, and we gave that sum's delta function a Gaussian's standard deviation of 1.1 meV, which is four spacings of the lower half of the modes. The modes have Bose–Einstein statistics, and the structure is frozen at every temperature. Anharmonicity, the long free paths of sound waves, any electrons' heat and a film's interfaces are left out.", "known_error": "It usually reads low, and it failed its check on films. For about 55 bulk oxide glasses at room temperature, it gave a median 0.8 of the measured value, and 0.65 to 1.1 for eight in ten. About a quarter of those were measured as diffusivities, which we multiplied by our own heat capacities. For 19 oxide and nitride films the median was 0.8 too, but that range was 0.5 to 1.6, and it predicted the changes between one laboratory's films no better than assuming none. In–Zn and In–Ga–Zn oxides read 0.45 to 0.75, and no oxide of Hf or Zr could be checked. Other temperatures are nearly unchecked, and the cold values can be much lower still, as Si₃N₄'s was at 100 K.", "at_300_k_w_per_m_k": 0.762, "along_x_y_and_z_at_300_k_w_per_m_k": [0.739, 0.781, 0.767], "by_temperature_w_per_m_k": {"100 K": 0.425, "150 K": 0.56, "200 K": 0.652, "250 K": 0.717, "300 K": 0.762, "400 K": 0.818, "500 K": 0.85, "600 K": 0.868}}, "dielectric_response": {"method": "Perturbation theory in r²SCAN+rVV10 by our DFT code, on a shifted 2×2×2 mesh, with the ions' part from the harmonic modes at Γ. One soft mode can dominate that part in a cell.", "known_error": "These weren't themselves checked against measurements. In 356 oxide cells both constants were a median 2% above those of a method in VASP, whose static constant erred by about 25% against measured oxides. That one was 1.6 to 1.8 times too high for five of nine films with much La or Zr, and only 0.4 to 0.6 of the four highest measured constants, those of Nb₂O₅, SrTa₂O₆, LaLuO₃ and a bismuth borate.", "electronic_dielectric_constant": 3.94, "static_dielectric_constant": 17.4, "mean_born_charges_e": {"Al": 2.99, "Ge": 3.5, "In": 3.26, "O": -2.02, "Zn": 2.13}}, "notes_on_the_results": {"remarks": ["One melt gave no relaxation. The relaxation stalled."]}, "run_times": ["r²SCAN+rVV10 relaxation, perturbation theory with a field and Allen–Feldman sums in our DFT code (97 atoms): 553 s on 16 vCPUs (AMD EPYC)."]}